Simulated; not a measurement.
{"formula": "YAlO3", "space_group": "Pnma", "property": "the elastic constants, and the bulk, shear and Young's moduli, in a hybrid", "method": {"name": "small strains in a hybrid, starting from the crystal as relaxed in B3LYP", "program": "dft", "run_in": "B3LYP", "as_run": ["The DFT code strained the relaxed crystal in B3LYP. Its stresses are corrected for a coarse k-mesh by runs of r²SCAN."], "in_general": "The crystal is strained slightly along each independent direction, in the hybrid that relaxed it and its own magnetic order. Each cell's atoms are relaxed on a coarse k-mesh, and r²SCAN's change of stress on a fine one corrects for that, except in a magnetic or correlated insulator, or where a strain nearly closes r²SCAN's gap. The moduli are Hill's means at 0 K. The DFT code relaxes the crystal and each strained cell's atoms, and gives the stresses. Our own scripts combine them and fit the constants."}, "notes": ["The DFT code strained the relaxed crystal in B3LYP. Its stresses are corrected for a coarse k-mesh by runs of r²SCAN."], "structure": {"cell": {"a": 5.377, "b": 7.415, "c": 5.207}, "sites": [["Y", "4c", 0.0557, 0.25, 0.4874], ["Al", "4a", 0, 0, 0], ["O", "4c", 0.4758, 0.25, 0.5869], ["O", "8d", 0.2051, 0.5457, 0.705]], "relaxed_in": "B3LYP", "starting_structure": "a calculated one from the Materials Project"}, "values": {"bulk_modulus_in_GPa": 201, "shear_modulus_in_GPa": 119, "Young's_modulus_in_GPa": 298}, "notes_on_the_results": {"notes": ["Elastic constants in GPa (atoms relaxed under strains of about 1%, x along a and y in the plane of a and b): C₁₁ = 310, C₁₂ = 138, C₁₃ = 119, C₂₂ = 331, C₂₃ = 139, C₃₃ = 376, C₄₄ = 141, C₅₅ = 96.8, C₆₆ = 165.", "A polycrystal, by Hill's mean: bulk modulus 201 GPa, shear modulus 119 GPa, Young's modulus 298 GPa, Poisson's ratio 0.25.", "Held at the hybrid's lattice and not its own, and with its atoms relaxed, r²SCAN gives a bulk modulus of 194 GPa and a shear modulus of 119 GPa."]}, "run_times": {"this_calculation": ["r²SCAN relaxation in a fixed cell for the elastic constants, 7 runs (20 atoms, 96 k-points): from 9 s (4 steps) to 16 s (5 steps) on 16 vCPUs, summing to 84 s.", "B3LYP relaxation in a fixed cell for the elastic constants, 6 runs (20 atoms, 3×3×3 k-mesh): from 12 s to 17 s (both of those: 3 steps) on 16 vCPUs, summing to 86 s.", "r²SCAN single point for the elastic constants, 12 runs (20 atoms): from 4 s (3×3×3 k-mesh) to 10 s (96 k-points) on 4 vCPUs, summing to 86 s.", "Together these used 51 vCPU-minutes."]}}